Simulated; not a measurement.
{"formula": "Y2Mn3RuGe4", "space_group": "P-4m2", "property": "magnetic ground state among collinear orders", "method": {"name": "r²SCAN", "program": "dft", "known_error": "On metals of V to Ni other than oxides and halides in our tests, it told rightly whether a magnet has a net moment or is an antiferromagnet in 82 of 96, made strong magnets' net moments 14% too large on average, and gave moments to 13 of 22 that have no magnetic order. Its competing phases and elements may have used any of our builds. Put on one zero, their energies agreed within 0.13 meV per atom in nine of ten, but about one magnetic run in fifty ended in another state."}, "notes": ["The moments are spins alone, and a site's is that within a sphere whose radius is about 0.4 of its atom's shortest bond.", "A label such as Mn1 counts that element's sites, in the structure's order.", "The polarisation is averaged over about 0.1 eV.", "Moments that are too large can reverse the polarisation's sign, as they do in iron.", "In our tests r²SCAN made most magnetic metals' net moments too large, a few by over half. A weak moment can be several times too large, and even a large one may not be real."], "caution": "Some of these results are doubtful; see the notes after them.", "values": {"magnetic_order": "ferrimagnetic", "kind_of_order_is_decided_in_this_method": true, "net_moment_μB_per_formula_unit": 3.11, "magnetisation_T": 0.2, "site_moments_μB": {"Mn1": 3.55, "Mn2": -3.55, "Mn3": 3.25, "Ge1": -0.05}, "spin_polarisation_at_fermi_level_percent": 15, "list_of_orders": [{"order": "the ground state's order (spins opposed in all of the Mn1–Mn2 pairs at 2.86 Å and all of the Mn2–Mn3 pairs at 5.46 Å)", "energy_meV_per_magnetic_atom": -81}, {"order": "spins opposed in all of the Mn1–Mn2 pairs at 2.86 Å and half of the Mn2–Mn3 pairs at 5.46 Å", "energy_meV_per_magnetic_atom": -54}, {"order": "spins opposed in all of the Mn1–Mn2 pairs at 2.86 Å and none of the Mn2–Mn3 pairs at 5.46 Å", "energy_meV_per_magnetic_atom": -35}, {"order": "parallel spins", "energy_meV_per_magnetic_atom": 0}]}, "structure": {"cell": {"a": 4.058, "c": 10.762}, "sites": [["Y", "2g", 0, 0.5, 0.2571], ["Mn", "1a", 0, 0, 0], ["Mn", "1b", 0.5, 0.5, 0], ["Mn", "1c", 0.5, 0.5, 0.5], ["Ru", "1d", 0, 0, 0.5], ["Ge", "2g", 0, 0.5, 0.63], ["Ge", "2g", 0, 0.5, 0.863]], "relaxed_in": "r²SCAN", "starting_structure": "a calculated one, made by putting other elements into a structure from the Materials Project or the Crystallography Open Database and relaxing it with the learned potential PET-OMat"}, "ground_state": {"method": "r²SCAN", "program": "dft", "energy_above_hull_meV_per_atom": 0}, "notes_on_the_results": {"notes": ["By their coarse meshes of k-points, the list's energies can be several meV off.", "Spins are opposed in all of the Mn1–Mn2 pairs at 2.87 Å and in none of the Mn1–Mn1 pairs at 4.06 Å.", "This is the lowest state found from 13 collinear starts. The list's distances and energies, per Mn, are from rougher runs with fewer k-points, on the structure relaxed from parallel spins. With the two compared states relaxed and with the full k-points, this state lies 96 meV per Mn below parallel spins. The list leaves out further states, from −32 up."]}}